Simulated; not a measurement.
{"series": "Fe adatoms at steps of Cu", "what_changes": "the step", "about": "These values are gathered from the members' own records, and the series may have further members that aren't given here. A pair of members is compared in the methods that have both. The methods disagree on it if two put it in opposite orders, each by more than any stated margin, and it's otherwise too close to tell if one is within that margin. Signs are counted likewise. A percentage is null where the mean size is within the margin. Agreement between methods doesn't show that they're right.", "quantities": [{"quantity": "barrier for hopping along the step's foot, in eV", "methods_and_checks": ["Plane-wave PAW in the DFT code. Sites and paths were searched on a learned potential that was corrected to each member's first method, and were converged in every semilocal one, while any hybrid's values are single points. The steps lie only four to six rows apart, and wider terraces weren't tried. That, the slab's thinness and its k-mesh can each move a small value by a large part of itself. A barrier for hopping is the highest saddle on the lowest route that was found from the adatom's lowest site to a copy of it, less that site's energy. Against 5 measured barriers along steps, r²SCAN+rVV10's median error is 35% (0.27 eV), and against 10 measured Ehrlich–Schwoebel barriers it is 0.15 eV (120% of their mean size), with 0.68 eV the worst. PBEsol's are 39% and 136%, and RPBE's 30% and 98%. Always guessing the median measured value would err by 18% and 0.05 eV (44%), so both miss our marks. It was noticed afterwards that one measured descent probably counts from a trap at the step's brink. Counted so, r²SCAN+rVV10's median error falls to 0.10 eV (85%), which still misses. Real steps have kinks, at which descent can be easier."], "members": [{"member": "a B step (with a triangular microfacet) of Cu(111)", "r²SCAN+rVV10": 0.433, "PBEsol": 0.406, "RPBE": 0.379}, {"member": "a close-packed step of Cu(100)", "r²SCAN+rVV10": 0.316, "PBEsol": 0.401, "RPBE": 0.302}, {"member": "an A step (with a square microfacet) of Cu(111)", "r²SCAN+rVV10": 0.277, "PBEsol": 0.341, "RPBE": 0.272}], "agreement": {"margin": 0.02, "all methods": {"on_each_member's_sign": {"agree": 3, "disagree": 0}, "on_each_pair's_order": {"agree": 2, "disagree": 0, "too_close_to_tell": 1}}, "PBEsol against r²SCAN+rVV10": {"on_each_member's_sign": {"agree": 3, "disagree": 0}, "on_each_pair's_order": {"agree": 2, "disagree": 0, "too_close_to_tell": 1}, "mean_difference": 0.0407, "mean_absolute_difference_as_percent_of_the_mean_size": 17.2, "mean_absolute_difference_in_changes_between_members_as_percent_of_their_mean_size": 71.8}, "RPBE against r²SCAN+rVV10": {"on_each_member's_sign": {"agree": 3, "disagree": 0}, "on_each_pair's_order": {"agree": 3, "disagree": 0}, "mean_difference": -0.0243, "mean_absolute_difference_as_percent_of_the_mean_size": 7.1, "mean_absolute_difference_in_changes_between_members_as_percent_of_their_mean_size": 31.4}}}, {"quantity": "Ehrlich–Schwoebel barrier, by a hop, in eV", "methods_and_checks": ["Plane-wave PAW in the DFT code. Sites and paths were searched on a learned potential that was corrected to each member's first method, and were converged in every semilocal one, while any hybrid's values are single points. The steps lie only four to six rows apart, and wider terraces weren't tried. That, the slab's thinness and its k-mesh can each move a small value by a large part of itself. An Ehrlich–Schwoebel barrier is the descent's saddle less that of the terrace's hop. Against 5 measured barriers along steps, r²SCAN+rVV10's median error is 35% (0.27 eV), and against 10 measured Ehrlich–Schwoebel barriers it is 0.15 eV (120% of their mean size), with 0.68 eV the worst. PBEsol's are 39% and 136%, and RPBE's 30% and 98%. Always guessing the median measured value would err by 18% and 0.05 eV (44%), so both miss our marks. It was noticed afterwards that one measured descent probably counts from a trap at the step's brink. Counted so, r²SCAN+rVV10's median error falls to 0.10 eV (85%), which still misses. Real steps have kinks, at which descent can be easier."], "members": [{"member": "a B step (with a triangular microfacet) of Cu(111)", "r²SCAN+rVV10": 0.645, "PBEsol": 0.678, "RPBE": 0.512}, {"member": "a close-packed step of Cu(100)", "r²SCAN+rVV10": 0.508, "PBEsol": 0.525, "RPBE": 0.375}, {"member": "an A step (with a square microfacet) of Cu(111)", "r²SCAN+rVV10": 0.69, "PBEsol": 0.72, "RPBE": 0.554}], "agreement": {"margin": 0.02, "all methods": {"on_each_member's_sign": {"agree": 3, "disagree": 0}, "on_each_pair's_order": {"agree": 3, "disagree": 0}}, "PBEsol against r²SCAN+rVV10": {"on_each_member's_sign": {"agree": 3, "disagree": 0}, "on_each_pair's_order": {"agree": 3, "disagree": 0}, "mean_difference": 0.0267, "mean_absolute_difference_as_percent_of_the_mean_size": 4.3, "mean_absolute_difference_in_changes_between_members_as_percent_of_their_mean_size": 8.8}, "RPBE against r²SCAN+rVV10": {"on_each_member's_sign": {"agree": 3, "disagree": 0}, "on_each_pair's_order": {"agree": 3, "disagree": 0}, "mean_difference": -0.134, "mean_absolute_difference_as_percent_of_the_mean_size": 21.8, "mean_absolute_difference_in_changes_between_members_as_percent_of_their_mean_size": 1.6}}}, {"quantity": "Ehrlich–Schwoebel barrier, by exchange, in eV", "methods_and_checks": ["Plane-wave PAW in the DFT code. Sites and paths were searched on a learned potential that was corrected to each member's first method, and were converged in every semilocal one, while any hybrid's values are single points. The steps lie only four to six rows apart, and wider terraces weren't tried. That, the slab's thinness and its k-mesh can each move a small value by a large part of itself. An Ehrlich–Schwoebel barrier is the descent's saddle less that of the terrace's hop. Against 5 measured barriers along steps, r²SCAN+rVV10's median error is 35% (0.27 eV), and against 10 measured Ehrlich–Schwoebel barriers it is 0.15 eV (120% of their mean size), with 0.68 eV the worst. PBEsol's are 39% and 136%, and RPBE's 30% and 98%. Always guessing the median measured value would err by 18% and 0.05 eV (44%), so both miss our marks. It was noticed afterwards that one measured descent probably counts from a trap at the step's brink. Counted so, r²SCAN+rVV10's median error falls to 0.10 eV (85%), which still misses. Real steps have kinks, at which descent can be easier."], "members": [{"member": "a B step (with a triangular microfacet) of Cu(111)", "r²SCAN+rVV10": 0.124, "PBEsol": 0.049, "RPBE": 0.07}, {"member": "a close-packed step of Cu(100)", "r²SCAN+rVV10": 0.081, "PBEsol": -0.115, "RPBE": -0.048}, {"member": "an A step (with a square microfacet) of Cu(111)", "r²SCAN+rVV10": 0.322, "PBEsol": 0.222, "RPBE": 0.227}], "agreement": {"margin": 0.02, "all methods": {"on_each_member's_sign": {"agree": 2, "disagree": 1}, "on_each_pair's_order": {"agree": 3, "disagree": 0}}, "PBEsol against r²SCAN+rVV10": {"on_each_member's_sign": {"agree": 2, "disagree": 1}, "on_each_pair's_order": {"agree": 3, "disagree": 0}, "mean_difference": -0.124, "mean_absolute_difference_as_percent_of_the_mean_size": 70.4, "mean_absolute_difference_in_changes_between_members_as_percent_of_their_mean_size": 50.2}, "RPBE against r²SCAN+rVV10": {"on_each_member's_sign": {"agree": 2, "disagree": 1}, "on_each_pair's_order": {"agree": 3, "disagree": 0}, "mean_difference": -0.0927, "mean_absolute_difference_as_percent_of_the_mean_size": 52.8, "mean_absolute_difference_in_changes_between_members_as_percent_of_their_mean_size": 31.1}}}, {"quantity": "energy at the step's foot, from the terrace, in eV", "methods_and_checks": ["Plane-wave PAW in the DFT code. Sites and paths were searched on a learned potential that was corrected to each member's first method, and were converged in every semilocal one, while any hybrid's values are single points. The steps lie only four to six rows apart, and wider terraces weren't tried. That, the slab's thinness and its k-mesh can each move a small value by a large part of itself. It is negative where the step's foot binds the adatom more strongly than the terrace does. It wasn't checked against measurements."], "members": [{"member": "a B step (with a triangular microfacet) of Cu(111)", "r²SCAN+rVV10": -0.792, "PBEsol": -0.874, "RPBE": -0.669}, {"member": "a close-packed step of Cu(100)", "r²SCAN+rVV10": -0.517, "PBEsol": -0.531, "RPBE": -0.418}, {"member": "an A step (with a square microfacet) of Cu(111)", "r²SCAN+rVV10": -0.671, "PBEsol": -0.807, "RPBE": -0.582}], "agreement": {"margin": 0.02, "all methods": {"on_each_member's_sign": {"agree": 3, "disagree": 0}, "on_each_pair's_order": {"agree": 3, "disagree": 0}}, "PBEsol against r²SCAN+rVV10": {"on_each_member's_sign": {"agree": 3, "disagree": 0}, "on_each_pair's_order": {"agree": 3, "disagree": 0}, "mean_difference": -0.0773, "mean_absolute_difference_as_percent_of_the_mean_size": 11.7, "mean_absolute_difference_in_changes_between_members_as_percent_of_their_mean_size": 44.4}, "RPBE against r²SCAN+rVV10": {"on_each_member's_sign": {"agree": 3, "disagree": 0}, "on_each_pair's_order": {"agree": 3, "disagree": 0}, "mean_difference": 0.104, "mean_absolute_difference_as_percent_of_the_mean_size": 15.7, "mean_absolute_difference_in_changes_between_members_as_percent_of_their_mean_size": 12.4}}}, {"quantity": "adsorption energy at the step's foot, in eV", "methods_and_checks": ["Plane-wave PAW in the DFT code. Sites and paths were searched on a learned potential that was corrected to each member's first method, and were converged in every semilocal one, while any hybrid's values are single points. The steps lie only four to six rows apart, and wider terraces weren't tried. That, the slab's thinness and its k-mesh can each move a small value by a large part of itself. An adsorption energy is from the clean slab and the free atom, and is negative where the atom binds. Against 26 measured adsorption energies of metal atoms, nearly all on metals, r²SCAN+rVV10's median error is 26% (0.53 eV; always guessing the measured median gives 15%), and it binds too strongly in 21. That misses our mark of 10%."], "members": [{"member": "a B step (with a triangular microfacet) of Cu(111)", "r²SCAN+rVV10": -3.832, "PBEsol": -4.17, "RPBE": -3.039}, {"member": "a close-packed step of Cu(100)", "r²SCAN+rVV10": -3.703, "PBEsol": -4.104, "RPBE": -2.934}, {"member": "an A step (with a square microfacet) of Cu(111)", "r²SCAN+rVV10": -3.711, "PBEsol": -4.09, "RPBE": -2.94}], "agreement": {"margin": 0.02, "all methods": {"on_each_member's_sign": {"agree": 3, "disagree": 0}, "on_each_pair's_order": {"agree": 2, "disagree": 0, "too_close_to_tell": 1}}, "PBEsol against r²SCAN+rVV10": {"on_each_member's_sign": {"agree": 3, "disagree": 0}, "on_each_pair's_order": {"agree": 2, "disagree": 0, "too_close_to_tell": 1}, "mean_difference": -0.373, "mean_absolute_difference_as_percent_of_the_mean_size": 9.9, "mean_absolute_difference_in_changes_between_members_as_percent_of_their_mean_size": 48.8}, "RPBE against r²SCAN+rVV10": {"on_each_member's_sign": {"agree": 3, "disagree": 0}, "on_each_pair's_order": {"agree": 2, "disagree": 0, "too_close_to_tell": 1}, "mean_difference": 0.778, "mean_absolute_difference_as_percent_of_the_mean_size": 20.7, "mean_absolute_difference_in_changes_between_members_as_percent_of_their_mean_size": 18.6}}}]}